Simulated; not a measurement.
{"formula": "KYTeSe", "space_group": "R3m", "property": "effective masses", "method": {"name": "r²SCAN+rVV10 without spin–orbit coupling or phonons, as the bare bands' conductivity masses, averaged over each edge's carriers at 300 K", "program": "The DFT code and BoltzTraP2 26.3.1", "known_error": "In our tests against HSE06 with spin–orbit coupling, r²SCAN's mean masses were 8% off for the electrons of 12 semiconductors and 13% off for the holes of nine, which were mostly too light."}, "notes": ["A carrier's mass is the harmonic mean over directions.", "The distance to the next band is the least at one k-point, among the states within 0.1 eV of the edge.", "Spin–orbit coupling on its heavy atoms can change the masses markedly.", "Spin–orbit coupling splits a degenerate valence top, and can make the holes' density-of-states mass lighter.", "Coordinates of k are in the reciprocal axes of the conventional cell.", "The remaining notes are on the crystal's structure and ground state.", "The gap in r²SCAN+rVV10 is typically 20 to 30% too narrow, by our tests.", "With spin–orbit coupling a gap in r²SCAN+rVV10 is usually too narrow, so it needn't be nearer the real one than the gap without."], "values": {"electron_mass_mₑ": 0.53, "electron_masses_by_direction_mₑ": {"in the ab plane": 0.46, "along c": 0.76}, "electron_density_of_states_mass_mₑ": 1.4, "effective_density_of_conduction_states_at_300_K_per_cm3": 4.3e+19, "conduction_bottom_at": "zone-boundary point k = (0, 0.5, 1)", "distance_to_the_next_conduction_band_eV": 1.99, "hole_mass_mₑ": 0.63, "hole_masses_by_direction_mₑ": {"in the ab plane": 0.45, "along c": 3.1}, "hole_density_of_states_mass_mₑ": 1.3, "effective_density_of_valence_states_at_300_K_per_cm3": 3.5e+19, "valence_top_at": "Γ", "distance_to_the_next_valence_band_eV": 0.0}, "structure": {"cell": {"a": 4.314, "c": 23.535}, "sites": [["K", "3a", 0, 0, 0], ["Y", "3a", 0, 0, 0.4894], ["Te", "3a", 0, 0, 0.2324], ["Se", "3a", 0, 0, 0.7592]], "relaxed_in": "r²SCAN+rVV10", "starting_structure": "a calculated one from the Open Quantum Materials Database"}, "ground_state": {"method": "r²SCAN+rVV10", "program": "dft", "energy_above_hull_meV_per_atom": 15, "magnetic_order": "none"}, "notes_on_the_results": {"notes": ["Two bands meet at the valence top, to within 5 meV."]}, "run_times": {"this_property": ["r²SCAN+rVV10 single point with band energies, 4 runs (4 atoms, 81 k-points): from 10 s (bands at 50 k-points) to 26 s (bands at 256 k-points) on 4 vCPUs (Intel Xeon), summing to 83 s.", "r²SCAN+rVV10 single point with band energies, 2 runs (4 atoms, 81 k-points, bands at 320 k-points): 6 to 13 s each on 16 vCPUs (Intel Xeon).", "BoltzTraP2, band interpolation and Boltzmann transport (4 atoms, 3 bands, 718 irreducible k-points): 24 s on 4 vCPUs (Intel Xeon).", "Together these used 12 vCPU-minutes."]}}